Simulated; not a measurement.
{"formula": "C12H12N10O10S2Zn", "space_group": "P-1", "property": "orbital make-up of the electronic states", "method": {"name": "r²SCAN+rVV10, with Löwdin's projections of the states", "program": "our DFT code", "known_error": "In our tests on 61 crystals, our DFT code and VASP agreed within 0.05 eV on a centre and 1 point on a share nine times in ten, but another choice of orbitals often changes a share by 10 to 60% of itself, and typically moves a centre by 0.1 eV, or by 0.3 for an early metal's d and 0.7 for a metal's p."}, "notes": ["Our DFT code projects the states on free atoms' orbitals, made orthogonal by Löwdin's method, and our own script averages over energy, so counts and shares are approximate.", "A shell's centre is the mean energy of the middle 80% of its filled states, over all its element's atoms, and its marks are the means around their 10% and 90% points. Its count includes its share of the bonds, so a formally empty shell has one too.", "In our tests against measurement (in arXiv:1505.05245 and arXiv:2007.11150), r²SCAN put the d states of Zn and Cd 1.6 to 3.2 eV too high.", "Energies are from the valence-band top, and states are counted down to −12 eV, or −17 for Zn 3d. A shell may have gaps between its marks, so its centre is a mean and needn't be a level. Weight in a distant band can pull a mark far out, and the centre too.", "The shares of the highest filled and the lowest empty state are means over any states that are degenerate with them. Those within 0.3 eV can differ, since a flatter band nearby can outweigh that state.", "The rest of the states lies in shells that aren't named, such as most elements' outer s, or in no orbital, as between the atoms. Most metals' empty p shells aren't projected on, so their neighbours' counts and shares take in part of that weight.", "The remaining notes are on the crystal's structure and ground state.", "The gap in r²SCAN+rVV10 is typically 20 to 30% too narrow, by our tests."], "caution": "Some of these results are doubtful; see the notes after them.", "values": {"filled_shells": {"Zn 3d": {"electrons_per_atom": 10.0, "centre_eV": -4.38, "lower_mark_eV": -5.3, "upper_mark_eV": -2.4}, "C 2p": {"electrons_per_atom": 2.7, "centre_eV": -5.1, "lower_mark_eV": -9.8, "upper_mark_eV": -0.6}, "O 2p": {"electrons_per_atom": 4.6, "centre_eV": -3.69, "lower_mark_eV": -8.0, "upper_mark_eV": -0.8}, "N 2p": {"electrons_per_atom": 3.1, "centre_eV": -5.51, "lower_mark_eV": -10.3, "upper_mark_eV": -1.8}, "H 1s": {"electrons_per_atom": 0.7, "centre_eV": -6.78, "lower_mark_eV": -10.0, "upper_mark_eV": -4.9}, "S 3p": {"electrons_per_atom": 1.3, "centre_eV": -8.37, "lower_mark_eV": -11.3, "upper_mark_eV": -5.0}}, "shares_within_0.3_eV_of_the_valence_band_top_percent": {"O 2p": 94, "C 2p": 3, "N 2p": 1, "Zn 3d": 1, "the rest": 1}, "shares_within_0.3_eV_of_the_conduction_band_bottom_percent": {"C 2p": 39, "N 2p": 28, "O 2p": 19, "S 3p": 4, "the rest": 9}, "shares_of_the_highest_filled_state_percent": {"O 2p": 95, "N 2p": 1, "C 2p": 1, "Zn 3d": 1, "the rest": 1}, "shares_of_the_lowest_empty_state_percent": {"C 2p": 33, "N 2p": 31, "O 2p": 25, "S 3p": 3, "H 1s": 1, "the rest": 8}}, "structure": {"cell": {"a": 6.534, "b": 8.744, "c": 9.95, "alpha": 64.37, "beta": 77.02, "gamma": 82.52}, "sites": [["Zn", "1a", 0, 0, 0], ["C", "2i", 0.0341, 0.3672, 0.7294], ["C", "2i", 0.1604, 0.5018, 0.6577], ["C", "2i", 0.163, 1.0003, 0.6709], ["C", "2i", 0.2664, 0.7831, 0.8574], ["C", "2i", 0.2701, 0.3131, 0.8686], ["C", "2i", 0.2847, 0.9034, 0.6057], ["O", "2i", 0.2851, 0.9183, 0.0902], ["O", "2i", 0.3224, 0.0732, 0.2052], ["O", "2i", 0.3487, 0.7985, 0.3193], ["O", "2i", 0.3911, 0.3513, 0.4344], ["O", "2i", 0.4047, 0.4773, 0.1538], ["N", "2i", 0.1048, 0.2512, 0.859], ["N", "2i", 0.1526, 0.9243, 0.8263], ["N", "2i", 0.3106, 0.4666, 0.7474], ["N", "2i", 0.319, 0.9314, 0.2064], ["N", "2i", 0.352, 0.7649, 0.7263], ["H", "2i", 0.1042, 0.6551, 0.3008], ["H", "2i", 0.0844, 0.1208, 0.6159], ["H", "2i", 0.1649, 0.6148, 0.5534], ["H", "2i", 0.2956, 0.6934, 0.9674], ["H", "2i", 0.3303, 0.9152, 0.4904], ["H", "2i", 0.3626, 0.2546, 0.9567], ["S", "2i", 0.4985, 0.5971, 0.717]], "relaxed_in": "r²SCAN+rVV10", "starting_structure": "a measured one from the Crystallography Open Database"}, "ground_state": {"method": "r²SCAN+rVV10", "program": "our DFT code", "energy_above_hull_meV_per_atom": 444, "magnetic_order": "none"}, "notes_on_the_results": {"notes": ["What a shell has below the lowest energy that is counted, as in the 2s bands of N, O and F, is left out, so its count can be short. That limit may run through a band here, so the marks and centres of N 2p, H 1s and S 3p may depend on it."]}, "run_times": {"this_property": ["Our DFT code, r²SCAN+rVV10 single point with density of states (47 atoms, 48 k-points, 441-point k-mesh for the density of states): 2.3 min on 16 vCPUs (AMD EPYC)."]}}